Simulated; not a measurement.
{"formula": "PtCuIn", "space_group": "P4/nmm", "property": "plasma frequency and Fermi velocity", "method": {"name": "r²SCAN", "program": "The DFT code and BoltzTraP2 26.3.1", "known_error": "In our tests on 28 metals, its plasma frequencies missed the measured ones by 13% in the median and were mostly too high, most of all in the magnets Fe and FeSn, at 1.7 and 2.6 times the measured."}, "notes": ["BoltzTraP2 interpolated the bands from 1274 irreducible k-points. The sums over the Fermi surface are at 300 K, without spin–orbit coupling. The plasma frequency is Drude's, unscreened. All electrons are taken to have one mean free path λ, which isn't calculated. Correlations that make electrons heavier are left out."], "values": {"plasma_frequency_eV": 6.72, "rms_fermi_velocity_1e5_m_per_s": 8.88, "resistivity_times_mean_free_path_1e-16_ohm_m2": 10.2, "lowest_plasma_frequency_eV": 6.19, "highest_plasma_frequency_eV": 6.97, "resistivity_times_mean_free_path_along_best_axis_1e-16_ohm_m2": 9.76, "resistivity_times_mean_free_path_along_worst_axis_1e-16_ohm_m2": 11.3}, "structure": {"origin_choice": 2, "cell": {"a": 3.861, "c": 6.735}, "sites": [["Pt", "2c", 0.25, 0.25, 0.2586], ["Cu", "2a", 0.75, 0.25, 0], ["In", "2c", 0.25, 0.25, 0.6673]], "relaxed_in": "r²SCAN", "starting_structure": "a calculated one from the Alexandria database"}, "ground_state": {"method": "r²SCAN", "program": "dft", "energy_above_hull_meV_per_atom": 89, "magnetic_order": "none"}, "notes_on_the_results": {"notes": ["The plasma frequency is 6.97 eV in the ab plane and 6.19 along c, with a root mean square of 6.72. On their own k-mesh, these sums have 0.37 states per eV and atom at the Fermi level.", "The resistivity times λ is 9.76 × 10⁻¹⁶ Ω m² in the ab plane and 11.3 along c, with a harmonic mean of 10.2."]}, "run_times": {"this_property": ["r²SCAN single point with band energies, 5 runs (6 atoms, 392 k-points): from 11 s (bands at 84 k-points) to 21 s (bands at 320 k-points) on 4 vCPUs (AMD EPYC), summing to 79 s.", "r²SCAN single point with band energies, 2 runs (6 atoms, 392 k-points): 8 s (bands at 484 k-points) and 13 s (bands at 1,274 k-points) on 16 vCPUs (AMD EPYC).", "BoltzTraP2, band interpolation and Boltzmann transport, 4 runs (6 atoms, 6 bands): from 13 s (84 irreducible k-points) to 19 s (1,274 irreducible k-points) on 4 vCPUs (AMD EPYC), summing to 62 s.", "Together these used 15 vCPU-minutes."]}}